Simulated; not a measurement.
{"formula": "YTi4Ru5", "space_group": "P4/mmm", "property": "electric field gradients and quadrupole couplings", "method": {"name": "r²SCAN", "program": "dft", "known_error": "In our tests on 74 crystals, 83 quadrupole couplings of various elements lay typically 10% from the measured ones, and within 25% four times in five, though small ones can be far off."}, "caution": "Some of these results are doubtful; see the notes after them.", "structure": {"cell": {"a": 3.11, "c": 15.913}, "sites": [["Y", "1a", 0, 0, 0], ["Ti", "2g", 0, 0, 0.2102], ["Ti", "2g", 0, 0, 0.4036], ["Ru", "1d", 0.5, 0.5, 0.5], ["Ru", "2h", 0.5, 0.5, 0.1232], ["Ru", "2h", 0.5, 0.5, 0.3106]], "relaxed_in": "r²SCAN", "starting_structure": "a calculated one from the Alexandria database"}, "values": {"sites": null}, "ground_state": {"method": "r²SCAN", "program": "dft", "energy_above_hull_meV_per_atom": 31, "magnetic_order": "none"}, "notes_on_the_results": {"notes": ["The gradients are for atoms at rest. Vzz is the tensor's principal value of largest size, in 10²¹ V/m², and η its asymmetry. C_Q is the size of eQVzz/h, for ⁴⁹Ti, which has spin 7/2 and Q = +247 mb (Stone, IAEA, INDC(NDS)-0833, 2021). A site's number counts its element's sites in the structure's order. None is given as a value, since a gradient at Ti didn't settle.", "The gradient at Ti1 didn't settle, since its Vzz of about −0.11 changes by 0.05 on a coarser mesh of k-points.", "The gradient at Ti2 didn't settle, since its Vzz of about −0.08 changes by 0.04 on a coarser mesh of k-points.", "Vzz at other sites: Y −4.91, Ru1 −1.87, Ru2 +5.90, Ru3 −1.16.", "At another element's site that isn't called unsure, a coarser mesh of k-points may change the gradient by up to a quarter, or by 0.04 × 10²¹ V/m² where it is small."]}, "run_times": {"this_property": ["r²SCAN single point with electric field gradients (10 atoms, 2,646 k-points): 19 s on 16 vCPUs (AMD EPYC).", "r²SCAN single point with electric field gradients (10 atoms, 1,200 k-points): 27 s on 4 vCPUs (AMD EPYC).", "Together these used 6.9 vCPU-minutes."]}}